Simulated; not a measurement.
{"formula": "CsCdCmSe3", "space_group": "Cmcm", "property": "band gap", "method": {"name": "HSE06, without phonons or spin–orbit coupling, but for the values that name the coupling", "program": "dft", "known_error": "We have no test on such magnets, and in our tests on four magnetic dioxides of actinides HSE06 missed the measured gap by 0.3 eV on average."}, "notes": ["Whether the gap is direct is judged in the zone of the magnetic cell, which is twice as large as the crystal's primitive cell and folds its bands.", "That is with the moments along c, and is only an estimate, since a magnet's band edges may be other states in the two methods.", "The remaining notes are on the crystal's structure and ground state.", "Nearly all the compounds of Cm from which the hull is built are copies of like elements' compounds, so a missing competing phase is likelier than usual.", "r²SCAN+rVV10 can choose the wrong magnetic order, or give one to a crystal that really has none."], "caution": "The crystal's structure or ground state is in some doubt; see the notes after the results.", "values": {"band_gap_eV": 3.01, "gap_type": "direct", "least_direct_gap_eV": 3.01, "band_gap_with_spin_orbit_eV": 2.81}, "structure": {"cell": {"a": 4.312, "b": 15.789, "c": 11.235}, "sites": [["Cs", "4c", 0, 0.2577, 0.25], ["Cd", "4c", 0, 0.5425, 0.25], ["Cm", "4a", 0, 0, 0], ["Se", "4c", 0, 0.9404, 0.25], ["Se", "8f", 0, 0.3772, 0.5481]], "relaxed_in": "r²SCAN+rVV10", "starting_structure": "a guess, made by putting other elements into another crystal's structure, with its cell estimated from like compounds, by learned potentials and a fit to DFT's volumes"}, "ground_state": {"method": "r²SCAN+rVV10", "program": "dft", "energy_above_hull_meV_per_atom": 0, "band_gap_eV": 2.54, "band_gap_with_spin_orbit_eV": 2.35, "magnetic_order": "antiferromagnetic"}, "notes_on_the_results": {"notes": ["The gap with spin–orbit coupling is HSE06's, less the 0.20 eV that the coupling takes from the gap in r²SCAN+rVV10 on this structure.", "The remaining notes are on the crystal's structure and ground state.", "The ground state's band edges weren't searched for again with spin–orbit coupling, so its gap with that may be too wide."]}, "run_times": {"this_property": ["HSE06 single point with band energies (24 atoms, 12 k-points, bands at 9 k-points, spin-polarised): 16 min on 32 vCPUs (Intel Xeon).", "PBEsol+U single point (24 atoms, 4 k-points, spin-polarised): 19 s on 4 vCPUs (Intel Xeon).", "HSE06 single point (24 atoms, 12 k-points, spin-polarised): 7.7 min on 32 vCPUs (Intel Xeon).", "Together these used 13 vCPU-hours."]}}